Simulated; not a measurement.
{"formula": "Ni2MnIn", "space_group": "Fm-3m", "property": "surface energy and work function", "of": {"face": "(1 1 1)", "termination": "half a plane of Mn, with Ni at 0.87 Å beneath it as cut"}, "method": {"name": "r²SCAN on a slab", "program": "dft", "known_error": "In our r²SCAN tests on four faces of Fe and Ni, work functions were 0.25 to 1.0 eV too low, and Fe's mean surface energy matched measurement; other magnets' are untested."}, "notes": ["The slab was started in the crystal's magnetic order, and no other was tried at the face.", "The surface stress is rough: in our test on one face of a metal, it went from 0.8 to 1.9 N/m with the mesh and the thickness.", "The moments are sizes, for each element's outermost atoms, however deep those lie. Each is within a sphere whose radius is about 0.4 of its atom's shortest bond, so a change in that bond at the face changes the value by that alone.", "The cut leaves half of one plane on each side, and a face that ends in a whole plane can have very different values.", "The cut breaks 25.4 Ni–Mn (2.61 Å), 19.1 Mn–In (3.01 Å), 19.1 Ni–Ni (3.01 Å) and 12.7 Ni–In (2.61 Å) bonds per nm², for the two new faces together.", "The slab is bare and stoichiometric. A learned potential (PET-OMat) chose its cut and starting positions, from which r²SCAN relaxed it. A reconstruction may have been missed, and no other thickness was tried.", "The remaining notes are on the crystal's structure and ground state.", "r²SCAN can give a metal moments that are too large, or that the real one lacks, and can choose the wrong order."], "caution": "The crystal's structure or ground state is in some doubt; see the notes after the results.", "structure": {"cell": {"a": 6.027}, "sites": [["Ni", "8c", 0.25, 0.25, 0.25], ["Mn", "4a", 0, 0, 0], ["In", "4b", 0.5, 0.5, 0.5]], "relaxed_in": "r²SCAN", "starting_structure": "a measured one from the Crystallography Open Database", "slab": {"atoms": 24, "thickness_A": 10.4, "surface_cell": {"a": 4.26, "b": 7.38, "gamma": 90.0}}}, "values": {"surface_energy_J_per_m2": 1.79, "work_function_eV": 3.86, "tensile_surface_stress_averaged_over_directions_N_per_m": 0.2, "outer_atoms_move_out_from_slab_middle_A": {"Mn": -0.19}, "moment_within_spheres_of_topmost_atoms_μB": {"Mn": 4.03, "Ni": 0.41}, "their_moment_within_spheres_in_the_crystal_μB": {"Mn": 3.85, "Ni": 0.52}}, "ground_state": {"method": "r²SCAN", "program": "dft", "energy_above_hull_meV_per_atom": 49, "magnetic_order": "ferromagnetic"}, "notes_on_the_results": {"notes": ["Another cut of this face gives 1.74 J/m², as the mean of its two sides.", "Another cut of this face gives 1.77 J/m², as the mean of its two sides.", "The remaining notes are on the crystal's structure and ground state.", "Another structure of this formula, one built by analogy with a form of Ni₂MnGa, in space group I4/mmm, lies 5 meV per atom below the crystal."]}, "run_times": {"this_property": ["The learned potential PET-OMat, first guess at the structure, which DFT may not use (4 atoms): 15 s on 4 vCPUs (AMD EPYC).", "The learned potential PET-OMat, screening and relaxations of candidate slabs, 3 runs (at most 96 atoms): from 32 s (1 face) to 65 s (8 faces) on 16 vCPUs, summing to 2.1 min.", "r²SCAN relaxation in a fixed cell, 6 runs (spin-polarised, cell with vacuum): from 17 s (12 atoms, 81 k-points, 4 steps) to 96 s (24 atoms, 45 k-points, 4 steps) on 16 vCPUs (AMD EPYC), summing to 5.1 min.", "r²SCAN single point, 8 runs (spin-polarised): from 19 s (12 atoms, 169 k-points, cell with vacuum) to 2.1 min (24 atoms, 104 k-points, cell with vacuum) on 16 vCPUs (AMD EPYC), summing to 8.1 min.", "r²SCAN single point, 3 runs (4 atoms, spin-polarised): from 66 s (3,211 k-points) to 2.5 min (3,627 k-points) on 4 vCPUs (AMD EPYC), summing to 4.9 min.", "Together these used 4.4 vCPU-hours.", "These runs were for 6 cuts of its faces together."]}}